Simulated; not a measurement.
{"formula": "Tl3Y3NpSe8", "space_group": "R-3m", "property": "refractive index and optical absorption", "method": {"name": "r²SCAN+rVV10 by independent particles, moved to HSE06's gap, without excitons, local fields, phonons or spin–orbit coupling", "program": "dft", "known_error": "We have no test on magnets, and in our tests on 54 other crystals with direct gaps over 1.2 eV, it missed the refractive index measured below the gap by 3% on average."}, "notes": ["In a magnet one shift for all transitions is crude, and those within an ion's own shell, which colour many such crystals, are missing. With Tl and Np, spin–orbit coupling could lower the edge by anything from almost nothing to about 1.2 eV, and no value from this spectrum is corrected for that. If p, d or f levels of Tl and Np form a band edge, spin–orbit coupling mixes them, which can brighten a weak or forbidden transition, though not one that parity forbids, and can shrink the spread between polarisations. r²SCAN+rVV10 misplaces the f levels of Np, so the transitions from or to them are unreliable.", "Spin–orbit coupling, which is left out, splits a partly filled f shell, and may change the gap and this spectrum markedly.", "The onsets share the error of HSE06's gap. We have no test on such magnets, and in our tests on four magnetic dioxides of actinides HSE06 missed the measured gap by 0.3 eV on average.", "The remaining notes are on the crystal's structure and ground state.", "A partly filled 5f shell has several states in r²SCAN, and a calculation can end in one that is up to 0.1 eV per atom above the lowest, with another gap and another ranking of the magnetic orders.", "The ground state's moments on neptunium are the spins alone, without the orbital moments that spin–orbit coupling brings. The real moments on neptunium, and their order, may be quite different, or they may vanish.", "r²SCAN puts the filled 5f levels of neptunium too high and the empty ones too low, so the real gap may be much wider than r²SCAN's.", "r²SCAN+rVV10 can choose the wrong magnetic order, or give one to a crystal that really has none."], "caution": "Some of these results are doubtful; see the notes after them.", "structure": {"cell": {"a": 8.257, "c": 23.115}, "sites": [["Tl", "9d", 0.5, 0, 0.5], ["Y", "9e", 0.5, 0, 0], ["Np", "3a", 0, 0, 0], ["Se", "6c", 0, 0, 0.2648], ["Se", "18h", 0.165, 0.835, 0.0681]], "relaxed_in": "r²SCAN+rVV10", "starting_structure": "a calculated one from the Alexandria database"}, "values": {"refractive_index_at_long_wavelengths": 2.59, "electronic_permittivity": 6.69, "refractive_index_at_589_nm": 2.83, "refractive_index_at_589_nm_by_polarisation": {"across c": 2.85, "along c": 2.8}, "birefringence_at_long_wavelengths": 0.002, "birefringence_at_589_nm": 0.064, "abbe_number": null, "onset_of_direct_absorption_at_1_per_μm_eV": 2.19, "onset_above_band_gap_eV": 0.87, "onset_of_direct_absorption_at_10_per_μm_eV": 3.13, "direct_absorption_at_589_nm_per_μm": 0.65, "efficiency_of_an_ideal_solar_cell_0.5_μm_thick_by_direct_absorption_percent": 13.1}, "ground_state": {"method": "r²SCAN+rVV10", "program": "dft", "energy_above_hull_meV_per_atom": 22, "magnetic_order": "antiferromagnetic", "kind_of_order_is_decided_in_this_method": false}, "notes_on_the_results": {"notes": ["Every transition is moved up by 0.63 eV, which makes the least direct gap 1.48 eV, as in HSE06. The band gap in HSE06 is 1.32 eV, and without phonons nothing is absorbed between the two.", "The transition across r²SCAN+rVV10's least direct gap is forbidden or nearly so: its Kane energy 2|p|²/m is under 0.01 eV. The first transition at that point whose mean Kane energy is 1 eV or more lies 1.61 eV higher.", "Direct absorption that is under 1 per μm, but can still matter in a thick piece, begins at the least direct gap of 1.48 eV.", "Some polarisation reaches 1 per μm at 2.17 eV, and at 2.45 eV all of them do, a spread of 0.29 eV. By axis, it is first reached at 2.18 eV across c and 2.45 eV along c.", "Up to 8 eV, the mean ε₂, smoothed by 0.1 eV, has a peak of 13 at 5.4 eV.", "Light of 589 nm lies above the direct gap, so the index there is the real part of a complex one, which we haven't tested and which can change fast with the wavelength. The mean index rises by 0.1979 from 656 to 486 nm, for an Abbe number of 9.3, which doesn't count, since the crystal absorbs at or near those wavelengths.", "Sunlight (AM1.5G) offers 35.4 mA/cm² above the band gap of 1.32 eV, of which a film 500 nm thick on a mirror, with no reflection at its front, absorbs 14.2 by direct transitions. With only the radiative loss of a perfect absorber with that gap, a film's efficiency would be 13.1%.", "The order of its spins splits polarisations that the given structure makes alike, so the spread of the onsets is unsure, and the birefringence may owe something to that order.", "The remaining notes are on the crystal's structure and ground state.", "The magnetic order is undecided, since the states that were compared may fill their orbitals differently.", "The ground state's band edges weren't searched for again with spin–orbit coupling, so its gap with that may be too wide."]}, "run_times": {"this_property": ["HSE06 single point with band energies, 2 runs (30 atoms, 9 k-points, bands at 6 k-points, spin-polarised): 19 min each on 32 vCPUs (Intel Xeon).", "PBEsol+U single point, 2 runs (30 atoms, 3 k-points, spin-polarised): 65 s to 3.8 min each on 4 vCPUs (Intel Xeon).", "PBEsol+U search for the lowest filling of the orbitals (30 atoms, 3 k-points, spin-polarised, light settings): 5.2 min on 4 vCPUs (Intel Xeon).", "r²SCAN+rVV10 single point with independent-particle optics, 2 runs (30 atoms, 50 k-points, spin-polarised): 6.8 min (1 k-point for the optics, 102 empty bands) and 2.3 h (213 empty bands, k·p interpolation between the k-points) on 16 vCPUs (Intel Xeon).", "Together these used 61 vCPU-hours."]}}